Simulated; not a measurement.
{"formula": "EuAl2Ge2", "space_group": "P-3m1", "property": "Mössbauer parameters", "of": {"nucleus": "151Eu"}, "method": {"name": "r²SCAN", "program": "dft", "known_error": "In our tests its isomer shifts missed 26 measured ones by 1.3 mm/s on average, of a range of 14."}, "notes": ["The parameters are for atoms at rest. Velocities are for the γ ray of 21.54 keV. The coupling is eQVzz, for the ground level's tabulated quadrupole moment Q of +903 mb (Stone, IAEA, INDC(NDS)-0833, 2021).", "The isomer shift is against EuF₃, from the density at the nucleus by a straight line that is fitted to the measured shifts of 26 sites. It spreads the shifts of Eu(II) about half as widely again as they are measured. For Eu(III) it has held only in oxides and a fluoride. Beside Cl and Br, r²SCAN left that ion partly divalent, and its shift 4 mm/s too low. We haven't compared this nucleus's calculated couplings with measured ones.", "Spin–orbit coupling is left out, which can move the gradients at and beside Eu. In our tests it moved some heavy elements' by next to nothing, and Bi's in Bi₂Se₃ by over half.", "The gradients are those of the magnetic state, whose order, uneven filling of the orbitals or slight distortion can give a site a gradient or an asymmetry that the structure's symmetry forbids.", "In a metal, Eu that is really trivalent or of intermediate valence can come out too nearly divalent, with a shift that is several mm/s too low.", "The remaining notes are on the crystal's structure and ground state.", "r²SCAN puts Eu's filled 4f levels too high, which narrows the gap of a compound of divalent Eu or closes it, and its volume can be 5% too small.", "r²SCAN can choose the wrong magnetic order in a metal."], "caution": "Some of these results are doubtful; see the notes after them.", "values": {"sites": {"Eu": {"isomer_shift_mm_per_s": -9.7, "quadrupole_coupling_mm_per_s": -0.18, "Vzz_1e21_V_per_m2": -0.143, "asymmetry": 0, "Vzz_axis": "along c"}}}, "structure": {"cell": {"a": 4.217, "c": 7.186}, "sites": [["Eu", "1a", 0, 0, 0], ["Al", "2d", "1/3", "2/3", 0.3709], ["Ge", "2d", "1/3", "2/3", 0.7339]], "relaxed_in": "r²SCAN", "starting_structure": "a measured one from the Crystallography Open Database"}, "ground_state": {"method": "r²SCAN", "program": "dft", "energy_above_hull_meV_per_atom": 0, "magnetic_order": "ferromagnetic", "kind_of_order_is_decided_in_this_method": false}, "notes_on_the_results": {"notes": ["At Eu, a coarser mesh of k-points changes the quadrupole coupling by 0.03 mm/s.", "No hyperfine field is given, since in our tests at Eu and Gd its contact part was 3 to 8 times the whole measured field.", "The remaining notes are on the crystal's structure and ground state.", "The magnetic order is undecided, since the lowest states are too close to rank with confidence."]}, "run_times": {"this_property": ["r²SCAN single point with electric field gradients, 2 runs (5 atoms, spin-polarised): 24 s (2,025 k-points) and 40 s (4,356 k-points) on 16 vCPUs (AMD EPYC)."]}}